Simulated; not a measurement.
{"formula": "CaCu(AsO4)(OH)", "space_group": "P2_12_12_1", "property": "altermagnetism and spin splitting", "method": {"name": "r²SCAN+U (U = 3 eV on Cu)", "program": "dft", "known_error": "Its classing of a given order agreed with a second analysis for all 137 antiferromagnets in our tests, and r²SCAN overstated the largest splitting by 40% in the one metal that we set against photoemission (Yang et al., arXiv:2405.12575)."}, "notes": ["These values belong to the calculated collinear order, which may well not be the real one, and another order would have others.", "The remaining notes are on the crystal's structure and ground state.", "In our tests on ten oxides and oxychlorides of divalent Cu, the gap in r²SCAN with a U missed measured ones by 0.4 eV on average, and was from 1.0 too narrow to 0.4 too wide.", "r²SCAN+U can choose the wrong magnetic order, or give one to a crystal that really has none."], "caution": "The crystal's structure or ground state is in some doubt; see the notes after the results.", "values": {"is_altermagnet": true, "largest_spin_moment_within_a_sphere_μB": 0.73, "wave_type": "d", "mean_splitting_in_the_top_1_eV_of_filled_states_eV": 0.023, "mean_splitting_in_the_bottom_1_eV_of_empty_states_eV": 0.001, "largest_splitting_in_those_filled_states_eV": 0.18, "is_clearly_below_other_sorts_of_order": false, "best_other_order_less_best_altermagnet_meV_per_magnetic_atom": null}, "structure": {"cell": {"a": 5.822, "b": 7.378, "c": 9.241}, "sites": [["Ca", "4a", 0.0215, 0.133, 0.1762], ["Cu", "4a", 0.2502, 0.2544, 0.4997], ["H", "4a", -0.0143, 0.4924, 0.018], ["As", "4a", 0.0155, 0.6191, 0.6682], ["O", "4a", 0.0036, 0.1098, 0.4317], ["O", "4a", 0.005, 0.94, 0.9513], ["O", "4a", 0.0877, 0.7916, 0.5569], ["O", "4a", 0.236, 0.141, 0.7432], ["O", "4a", 0.2438, 0.6007, 0.7802]], "relaxed_in": "r²SCAN+U (U = 3 eV on Cu)", "starting_structure": "a measured one from the Crystallography Open Database"}, "ground_state": {"method": "r²SCAN+U", "program": "dft", "energy_above_hull_meV_per_atom": 0, "magnetic_order": "antiferromagnetic", "kind_of_order_is_decided_in_this_method": false}, "notes_on_the_results": {"notes": ["In the calculated order, spins are parallel out to 5.82 Å, and opposed in all of the Cu–Cu pairs at 5.87 Å and in all at 5.95 Å. The real crystal's pattern can be another.", "It is an altermagnet, of d-wave type. No translation or inversion takes one spin's atoms to the other's, but a twofold screw rotation does. So the two spins' bands are split, with a sign that changes across two surfaces through Γ. Of the orders that were searched, the best that isn't an altermagnet came out no higher than it. An order that alternates from cell to cell is no altermagnet. For each of the 7 distinct ways to double the cell, the one that is most like this order was also run, with no atom moved from this order's own relaxed structure. The lowest of those, which alternates across the (101) planes, lies within 0.5 meV per Cu of it, which is too close to rank.", "The splittings leave out spin–orbit coupling, and are between each band and the same band of the other spin at its k-point. A mean splitting is over a mesh of 251 k-points that is skewed to keep off the planes where symmetry allows no splitting. The largest splitting found in the top 1 eV of the filled states is 0.18 eV, between −0.58 and −0.40 eV from the valence top, at a point near k = (0.3, 0.25, 0.31). Bands are paired in order of energy, which understates a splitting where they cross. Here k is in the reciprocal axes of the conventional cell.", "The remaining notes are on the crystal's structure and ground state.", "The magnetic order is undecided, since the lowest states are too close to rank with confidence.", "The gap depends on the order: in r²SCAN+U and on the same k-points, another state, with a net moment of 1.0 μB per formula unit, has a gap that is 0.13 eV narrower."]}, "run_times": {"this_property": ["r²SCAN+U single point with band energies (36 atoms, 96 k-points, bands at 125 k-points, spin-polarised): 2.6 min on 16 vCPUs (AMD EPYC).", "r²SCAN+U single point, 8 runs (spin-polarised): from 37 s (36 atoms, 64 k-points) to 78 s (72 atoms, 32 k-points) on 16 vCPUs, summing to 8.4 min.", "Together these used 2.9 vCPU-hours."]}}